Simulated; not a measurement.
{"formula": "Ba3Bi2O8", "space_group": "R-3m", "property": "dielectric response", "method": {"name": "r²SCAN perturbation theory, at 0 K", "program": "dft", "known_error": "In our tests of r²SCAN on salts of Pb or Bi, without spin–orbit coupling, no electronic permittivity under 10 was compared with a measurement."}, "notes": ["The indices and the reflectance, at normal incidence, hold well below the gap and above the vibrations, and the polarisability is by Clausius and Mossotti's relation. A single permittivity is a mean over directions, and the single index and the reflectance follow from the mean electronic permittivity. The principal indices are listed lowest first, and the birefringence is their spread.", "Tensors have x along a and y in the plane of a and b, and a Born tensor is that of the atom at its site's listed position, with a row for each direction of the field. An element's sites are numbered in the structure's order.", "The listed frequencies are harmonic, at Γ and transverse, with each degenerate set given once, and a negative one is imaginary. Stability away from Γ wasn't calculated.", "The remaining notes are on the crystal's structure and ground state.", "The gap in r²SCAN is typically 20 to 30% too narrow, by our tests."], "structure": {"cell": {"a": 6.215, "c": 21.662}, "sites": [["Ba", "3a", 0, 0, 0], ["Ba", "6c", 0, 0, 0.199], ["Bi", "6c", 0, 0, 0.406], ["O", "6c", 0, 0, 0.3144], ["O", "18h", 0.1579, 0.8421, 0.1024]], "relaxed_in": "r²SCAN", "starting_structure": "a calculated one from the Open Quantum Materials Database"}, "values": {"static_permittivity": null, "electronic_permittivity": 4.03, "ionic_permittivity": null, "refractive_index": 2.01, "principal_refractive_indices": [1.985, 1.985, 2.049], "birefringence": 0.063, "reflectance_below_the_gap": 0.112, "electronic_polarisability_Å3_per_formula_unit": 29.0, "static_permittivity_tensor": null, "electronic_permittivity_tensor": [[3.94, 0, 0], [0, 3.94, 0], [0, 0, 4.2]], "born_charges_e": [{"site": "Ba1", "mean": 2.7, "tensor": [[2.71, 0, 0], [0, 2.71, 0], [0, 0, 2.69]]}, {"site": "Ba2", "mean": 3.03, "tensor": [[2.67, 0, 0], [0, 2.67, 0], [0, 0, 3.75]]}, {"site": "Bi", "mean": 3.49, "tensor": [[3.47, 0, 0], [0, 3.47, 0], [0, 0, 3.54]]}, {"site": "O1", "mean": -1.92, "tensor": [[-1.44, 0, 0], [0, -1.44, 0], [0, 0, -2.89]]}, {"site": "O2", "mean": -1.98, "tensor": [[-2.25, 0.4, 0.27], [0.4, -1.78, -0.16], [0.32, -0.18, -1.91]]}], "infrared_active_frequencies_cm-1": [-63, 38, 105, 127, 154, 183, 212, 255, 615, 639, 685], "permittivity_that_each_adds": null, "other_optical_frequencies_cm-1": [-82, -10, 65, 75, 75, 114, 143, 198, 241, 343, 614, 645, 678], "highest_polar_longitudinal_frequency_cm-1": 714}, "ground_state": {"method": "r²SCAN", "program": "dft", "energy_above_hull_meV_per_atom": 99, "magnetic_order": "none"}, "notes_on_the_results": {"notes": ["The static permittivity is too unsure to count as a result. A vibration at Γ is imaginary, at 82i cm⁻¹, so in r²SCAN the crystal would distort, unless zero-point motion or heat holds it. The ions' response holds only at a minimum. Moving the atoms along the vibration at 82i cm⁻¹ would lower the space group to R-3. From the electrons and the real vibrations alone, the static permittivity would be 48.0 in the plane of a and b and 12.1 along c, with a mean of 36.0. That leaves out a polar vibration that came out imaginary or at zero, so a real crystal's value may be far higher for a field along that vibration's dipole.", "The lowest optical vibration's kinetic energy is 100% O, and the highest one's 99% O.", "By site, the lowest vibration's kinetic energy is 100% O2.", "The structure's symmetry forbids piezoelectricity."]}, "run_times": {"this_property": ["r²SCAN DFPT Γ-point phonons, permittivity and Born charges with their ground state (13 atoms, 108 k-points, further k-points of its own for the field's response): 48 s on 16 vCPUs (AMD EPYC)."]}}